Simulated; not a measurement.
{"formula": "Ga2TeS2", "space_group": "I4_1md", "property": "second-order optical susceptibility", "method": {"name": "r²SCAN perturbation theory to third order, for the electrons at low frequency with the ions held, on the structure from r²SCAN+rVV10", "program": "The DFT code, with our own scripts for the figures over directions", "known_error": "In our tests on 17 crystals with gaps over 1.5 eV in r²SCAN, a main entry was typically 15% from the one measured with infrared light and at worst 3 times it, in NaNO₂, and small entries were far rougher."}, "notes": ["The response has local fields but no excitons, and keeps r²SCAN's own gap, which is about 2.5 eV on its k-mesh, though a mesh can miss the band edges.", "d is half of χ⁽²⁾, in Voigt's notation with x, y and z along a, b and c. Symmetry, and Kleinman's at low frequency, gives the entries that aren't listed, and all change sign in the inverted crystal.", "A powder's d is Kurtz and Perry's root mean square over orientations, which ignores phase matching. The largest d is a size, without its sign.", "The values leave out spin–orbit coupling.", "The remaining notes are on the crystal's structure and ground state.", "The gap in r²SCAN+rVV10 is typically 20 to 30% too narrow, by our tests.", "With spin–orbit coupling a gap in r²SCAN+rVV10 is usually too narrow, so it needn't be nearer the real one than the gap without."], "values": {"powder_d_pm_per_V": 5.95, "largest_d_with_pump_and_harmonic_polarised_alike_pm_per_V": 11.1, "light_polarised_for_that_d": "along c", "d_pm_per_V": {"d33": 11.1, "d31": -5.39}, "refractive_indices_for_light_polarised": {"across c": 2.477, "along c": 2.402}, "miller_ratio_pm_per_V": 0.047}, "structure": {"cell": {"a": 7.079, "c": 10.117}, "sites": [["Ga", "8b", 0, 0.2222, 0], ["Te", "4a", 0, 0, 0.5883], ["S", "8b", 0, 0.2579, 0.2248]], "relaxed_in": "r²SCAN+rVV10", "starting_structure": "a calculated one from the Materials Project"}, "ground_state": {"method": "r²SCAN+rVV10", "program": "dft", "energy_above_hull_meV_per_atom": 0, "magnetic_order": "none"}, "notes_on_the_results": {"notes": ["Miller's ratio is the powder's d over the cube of the mean linear susceptibility. The run bounds its own numerical error at 0.03 pm/V in an entry of d."]}, "run_times": {"this_property": ["r²SCAN DFPT Raman tensors and χ⁽²⁾ with their ground state (10 atoms, 4×4×4 k-mesh, further k-points of its own for the field's response): 1.7 min on 16 vCPUs (AMD EPYC)."]}}